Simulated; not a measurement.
{"formula": "LaZn4", "space_group": "Cmcm", "property": "plasma frequency and Fermi velocity", "method": {"name": "r²SCAN", "program": "The DFT code and BoltzTraP2 26.3.1", "known_error": "In our tests on 28 metals, its plasma frequencies missed the measured ones by 13% in the median and were mostly too high, most of all in the magnets Fe and FeSn, at 1.7 and 2.6 times the measured."}, "notes": ["BoltzTraP2 interpolated the bands from 1184 irreducible k-points. The sums over the Fermi surface are at 300 K, without spin–orbit coupling. The plasma frequency is Drude's, unscreened. All electrons are taken to have one mean free path λ, which isn't calculated. Correlations that make electrons heavier are left out."], "structure": {"cell": {"a": 6.264, "b": 10.225, "c": 6.041}, "sites": [["La", "4c", 0, 0.2322, 0.25], ["Zn", "4c", 0, 0.649, 0.25], ["Zn", "4c", 0, 0.8923, 0.25], ["Zn", "8e", 0.2844, 0, 0]], "relaxed_in": "r²SCAN", "starting_structure": "a measured one from the Crystallography Open Database"}, "values": {"plasma_frequency_eV": 3.82, "rms_fermi_velocity_1e5_m_per_s": 4.59, "resistivity_times_mean_free_path_1e-16_ohm_m2": 17.3, "lowest_plasma_frequency_eV": 3.54, "highest_plasma_frequency_eV": 4.28, "resistivity_times_mean_free_path_along_best_axis_1e-16_ohm_m2": 14.0, "resistivity_times_mean_free_path_along_worst_axis_1e-16_ohm_m2": 19.8}, "ground_state": {"method": "r²SCAN", "program": "dft", "energy_above_hull_meV_per_atom": 0, "magnetic_order": "none"}, "notes_on_the_results": {"notes": ["The plasma frequency is 4.28 eV along c, 3.61 along b and 3.54 along a, with a root mean square of 3.82.", "The resistivity times λ is 14.0 × 10⁻¹⁶ Ω m² along c, 19.3 along b and 19.8 along a, with a harmonic mean of 17.3."]}, "run_times": {"this_property": ["r²SCAN single point with band energies, 7 runs (10 atoms, 240 k-points): from 8 s (bands at 80 k-points) to 38 s (bands at 492 k-points) on 16 vCPUs, summing to 2.4 min.", "BoltzTraP2, band interpolation and Boltzmann transport, 4 runs (10 atoms, 8 bands): from 4 s (80 irreducible k-points) to 16 s (1,184 irreducible k-points) on 4 vCPUs (AMD EPYC), summing to 35 s.", "Together these used 40 vCPU-minutes."]}}